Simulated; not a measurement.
{"series": "Knocking Hf, kicked with one shared ligand, off a rearranged form of bare monoclinic HfO₂(001), along the normal, after a modification (O replaced by 2 Br)", "what_changes": "the coverage, and with it the site", "about": "These values are gathered from the members' own records, and the series may have further members that aren't given here. A pair of members is compared in the methods that have both. The methods disagree on it if two put it in opposite orders, each by more than any stated margin, and it's otherwise too close to tell if one is within that margin. Signs are counted likewise. A percentage is null where the mean size is within the margin. Agreement between methods doesn't show that they're right.", "quantities": [{"quantity": "the least kick that takes it off, in eV", "methods_and_checks": ["Molecular dynamics in r²SCAN in VASP, on few k-points, with each threshold found to within 3%. Where surfaces are compared, each has one site, chosen for its few bonds to the host, and beside a foreign atom if any is. It needn't be the easiest site. A group's atoms all get the same velocity, and the threshold for a recoil of just one of them could be quite different. A sample was searched again in other functionals. Three thresholds in r²SCAN were checked against electron-beam damage. A threshold's largest part is the energy to free an atom, which was checked by 24 elements' cohesive energies, without zero-point or spin–orbit terms. In r²SCAN those are a mean of 0.36 eV (6%) off, and the differences between elements 0.51 eV (25%), of which 94% have the right sign. The three thresholds meet the marks that were set beforehand, and those differences miss theirs, of 20%. Neither check has a surface of this sort, so it's unchecked."], "members": [{"member": "1 in the cell, or 0.9 per nm²: HfBr from atom 85, with 5 bonds to Br and O", "note": "HfBrO₂ leaves. After a weaker kick it comes back while moving fast sideways, and might then bounce off. Its own record lists doubts.", "r²SCAN": 21.4}, {"member": "6 in the cell, or 5.7 per nm²: HfBr from atom 78, with 7 bonds to Br, Hf and O", "note": "Hf₃Br₆O₃ leaves. Its own record lists doubts.", "r²SCAN": 24.9}]}, {"quantity": "the frozen removal energy, in eV", "methods_and_checks": ["In VASP, on few k-points. The energy to take the kicked atoms far away with every atom frozen, theirs and the slab's, as single points on the r²SCAN structure. The slab and the free atoms are each neutral, and each the lowest that a few starting spins led to. The other methods start from r²SCAN's electronic states, and only rVV10 has long-range dispersion. Nothing relaxes, so it's more than a desorption energy. It can't be measured."], "members": [{"member": "1 in the cell, or 0.9 per nm²: HfBr from atom 85, with 5 bonds to Br and O", "note": "Its own record lists doubts.", "r²SCAN": 18.79, "r²SCAN+rVV10": 19.25, "PBEsol": 18.8, "RPBE": 16.61, "HSE06": 18.62}, {"member": "6 in the cell, or 5.7 per nm²: HfBr from atom 78, with 7 bonds to Br, Hf and O", "note": "Its own record lists doubts.", "r²SCAN": 19.08, "r²SCAN+rVV10": 19.67, "PBEsol": 18.81, "RPBE": 16.33, "HSE06": 19.12}], "agreement": {"margin": 0.1, "all methods": {"on_each_member's_sign": {"agree": 2, "disagree": 0}, "on_each_pair's_order": {"agree": 0, "disagree": 1}}, "r²SCAN+rVV10 against r²SCAN": {"on_each_member's_sign": {"agree": 2, "disagree": 0}, "on_each_pair's_order": {"agree": 1, "disagree": 0}, "mean_difference": 0.525, "mean_absolute_difference_as_percent_of_the_mean_size": 2.8, "mean_absolute_difference_in_changes_between_members_as_percent_of_their_mean_size": 44.8}, "PBEsol against r²SCAN": {"on_each_member's_sign": {"agree": 2, "disagree": 0}, "on_each_pair's_order": {"agree": 0, "disagree": 0, "too_close_to_tell": 1}, "mean_difference": -0.13, "mean_absolute_difference_as_percent_of_the_mean_size": 0.7, "mean_absolute_difference_in_changes_between_members_as_percent_of_their_mean_size": 96.6}, "RPBE against r²SCAN": {"on_each_member's_sign": {"agree": 2, "disagree": 0}, "on_each_pair's_order": {"agree": 0, "disagree": 1}, "mean_difference": -2.46, "mean_absolute_difference_as_percent_of_the_mean_size": 13.0, "mean_absolute_difference_in_changes_between_members_as_percent_of_their_mean_size": 196.6}, "HSE06 against r²SCAN": {"on_each_member's_sign": {"agree": 2, "disagree": 0}, "on_each_pair's_order": {"agree": 1, "disagree": 0}, "mean_difference": -0.065, "mean_absolute_difference_as_percent_of_the_mean_size": 0.6, "mean_absolute_difference_in_changes_between_members_as_percent_of_their_mean_size": 72.4}}}]}